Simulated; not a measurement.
{"formula": "MnB", "space_group": "Pnma", "property": "relaxed structure and ground state", "method": {"name": "r²SCAN0", "program": "dft", "in_general": "The crystal is relaxed with density functional theory in a plane-wave PAW code, using r²SCAN0, a hybrid of r²SCAN with a quarter of exact exchange, with spin. DFT starts from a learned potential's guess (PET-MAD or PET-OMat) where that lies near the starting structure, and from the starting structure too where the guess goes far. A few collinear magnetic orders are tried wherever a moment survives, and the relaxation keeps the starting symmetry unless such an order lowers it. All this is at 0 K, for perfectly ordered crystals, without zero-point energy, spin–orbit coupling, a Hubbard U or long-range dispersion forces. Here r²SCAN relaxes each crystal first and searches its magnetic orders. r²SCAN0 then relaxes it again on a coarser k-mesh, and its energy is corrected to the usual mesh by the change that r²SCAN shows between the two. In HSE06, where we tested it, that leaves an error of about 2 meV per atom in an insulator, and up to 20 in a metal. Where both functionals give a crystal no moments and a gap of over 0.15 eV, and r²SCAN shows that the coarser mesh displaces its structure, that is corrected in the same way.", "caveats": ["In a magnetic alloy or element, r²SCAN0 has several states of the d orbitals, and one of lower symmetry may lie below this one. In our tests in HSE06 one did in four of eight such metals, by 0.04 to 0.21 eV per atom. Opposed spins can themselves lower the symmetry and reach such a state, so the difference between the two orders may be off by as much."]}, "notes": ["In a magnetic alloy or element, r²SCAN0 has several states of the d orbitals, and one of lower symmetry may lie below this one. In our tests in HSE06 one did in four of eight such metals, by 0.04 to 0.21 eV per atom. Opposed spins can themselves lower the symmetry and reach such a state, so the difference between the two orders may be off by as much.", "r²SCAN0 began from r²SCAN's result, and ran on a coarser k-mesh. Its energy is corrected to the usual mesh by the change that r²SCAN shows between the two, which in a metal leaves it uncertain by 5 to 20 meV per atom."], "values": {"volume_Å3_per_atom": 9.62, "density_g_per_cm3": 5.67, "formation_energy_eV_per_atom": -0.024, "band_gap_eV": 0.0, "magnetic_order": "ferromagnetic", "net_spin_moment_μB_per_formula_unit": 3.35, "largest_atomic_spin_moment_μB": 3.52}, "structure": {"cell": {"a": 5.953, "b": 2.967, "c": 4.357}, "sites": [["Mn", "4c", 0.1799, 0.25, 0.1224], ["B", "4c", 0.0313, 0.25, 0.602]], "relaxed_in": "r²SCAN0", "starting_structure": "a measured one from the Crystallography Open Database", "before_relaxation": {"space_group": "Pnma", "cell": {"a": 5.563, "b": 2.977, "c": 4.147}, "sites": [["Mn", "4c", 0.1759, 0.25, 0.1208], ["B", "4c", 0.0341, 0.25, 0.6128]]}}, "measured": ["Measured at 300 K: a = 5.563 Å, b = 2.977 Å and c = 4.147 Å (Bocarsly et al., Chemistry of Materials, 2019; COD 4003013). The relaxed volume is 12.1% larger. In the measured cell, the relaxed fractional coordinates put every atom within 0.05 Å of its measured place."], "notes_on_the_results": {"notes": ["Relaxed MnB: space group Pnma, 8 atoms in the primitive cell, 9.62 Å³ per atom, 5.67 g/cm³", "Neighbours: Mn has 7 B at 2.27 to 2.43 Å and 8 Mn (4 at 2.76, 2 at 2.81 and 2 at 2.97 Å). B has 2 B at 1.77 Å (114° apart) and 7 Mn at 2.27 to 2.43 Å.", "Formation energy: −0.024 eV per atom, from antiferromagnetic δ-Mn (space group Im-3m, not its usual form) and α-rhombohedral B (space group R-3m).", "Magnetism: undecided, since r²SCAN0 can't rank its best parallel and opposed orders. The results here are for the one that is ferromagnetic, with a net moment of 3.35 μB per formula unit (μ₀M = 2.031 T). The moments within atomic spheres, whose radii are about 0.4 of each atom's shortest bond and so grow with it, are Mn 3.52, B −0.17 μB. r²SCAN searched the magnetic orders from 18 collinear starts, and its best with opposed spins was then relaxed in r²SCAN0 too. In r²SCAN0 that lies 36 meV per Mn above parallel spins, give or take 40 on these k-meshes, which is too little to rank them. In r²SCAN itself, the best order with opposed spins lies 114 meV per Mn above parallel spins.", "r²SCAN had relaxed the crystal to 8.32 Å³ per atom.", "Band gap (r²SCAN0): none, so it is a metal."]}, "run_times": {"this_calculation": ["r²SCAN single point, 16 runs: from 6 s (8 atoms, 120 k-points, spin-polarised) to 13 s (8 atoms, 480 k-points, spin-polarised, light settings) on 4 vCPUs (AMD EPYC), summing to 2.6 min.", "r²SCAN single point, 14 runs (spin-polarised): from 4 s (16 atoms, 240 k-points, light settings) to 16 s (16 atoms, 512 k-points) on 16 vCPUs (AMD EPYC), summing to 1.7 min.", "r²SCAN relaxation, 5 runs (spin-polarised): from 8 s (8 atoms, 540 k-points, 6 steps) to 62 s (16 atoms, 324 k-points, 8 steps) on 16 vCPUs (AMD EPYC), summing to 1.9 min.", "r²SCAN0 single point, 6 runs (spin-polarised): from 2.4 min (8 atoms, 216 k-points) to 16 min (16 atoms, 108 k-points) on 16 vCPUs, summing to 45 min.", "r²SCAN0 relaxation, 4 runs (spin-polarised): from 7.2 min (8 atoms, 250 k-points, 6 steps) to 45 min (16 atoms, 108 k-points, 12 steps) on 16 vCPUs (AMD EPYC), summing to 84 min.", "Together these used 36 vCPU-hours."]}}